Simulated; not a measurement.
{"case": "Br as an interstitial at the interface of Si₀.₇₅Ge₀.₂₅ on Si(001)", "method": "The results below are calculated by density functional theory, and not measured. Each follows the name of its functional. The learned potential PET-MAD relaxed 202 starting structures. From its lowest, the roomiest holes, forms found in other regions and displacements of the best, r²SCAN in our DFT code (PAW, 500 eV, Gaussian smearing of 0.1 eV) relaxed 39 to 0.02 eV/Å on a shifted 3×3 k-mesh, and gave the listed sites' values on 7×7. The cell keeps the clean superlattice's size. HSE06, also in our DFT code, ran on the whole cell at r²SCAN's structures. Its value is its difference from r²SCAN on 3×3, added to r²SCAN's. Taking that on 2×2 instead moves the energies and shifts that are given by up to 0.01 eV. Band edges are the bulk crystal's in the same functional, placed in the cell by the potential at its atoms. For the lower density, only each region's lowest site, and any undistorted rival of a distorted one, were relaxed again by r²SCAN in a wider cell, with spin where they had it and values on 4×4. The meshes leave a change of under about 0.03 eV between the densities unresolved. As an exception, a form of much lower energy that had been set aside was also relaxed in the wider cell, without spin. A site has spin only where a moment is given. Nothing has spin–orbit coupling.", "check_against_measurements": "Eight partition energies, of B, P and As between Si or Ge and SiGe and of Be and Zn at junctions on GaAs and InP, were compared with values worked out from measured concentrations, after scaling to the measured alloy where that differed. r²SCAN had the preferred side right in all eight and missed them by 0.05 eV (root mean square), and HSE06 by 0.07 eV, against 0.12 eV for guessing no preference. Arsenic was tested only against Ge, and the values on Si are means over two ordered alloys, of which that with 25% Ge gave P no preference. No measurement tested the segregation energies to the interface itself, the shifts, the offsets, any interstitial, any other dopant or host, or any other sort of junction.", "numerical_checks": "In 13 cases at such junctions, r²SCAN single points in VASP came within 0.02 eV of our DFT code's for one segregation energy each and any shift, and a finer k-mesh moved those by up to 0.02 eV. A longer search found no lower site for that energy. In eight more, with Li, Na, Cu, Br, Tl, Pb, Sc and Cd, r²SCAN in VASP came within 0.03 eV.", "limits": "This is one ordered interface at 0 K, with one dopant atom in each cell. It has no steps, dislocations, vacancies, clusters or second phases, which can dominate a real sample, and nothing tests whether so much of the dopant would dissolve.", "interface": "Calculated figures here are r²SCAN's, unless another method is named. The cell is a coherent (001) superlattice of 27 Å of Si and 28 Å of Si₀.₇₅Ge₀.₂₅, in the diamond structure, at r²SCAN's lattice constant of Si (a = 5.444 Å). The Si₀.₇₅Ge₀.₂₅ is compressed by 0.9% in the plane. The Si₀.₇₅Ge₀.₂₅ is an ordered stand-in for the random alloy, in which every atom has one Ge and three Si neighbours. Its planes come in pairs, alternately of pure Si and half Ge, and it ends at both faces in one plane of pure Si. The atoms and the period were relaxed in r²SCAN from the ideal lattice's sites. No intermixed or stepped interface was tried, and there are no dislocations.", "definitions": "The segregation energy is that of the cell with Br on the lowest site found at the interface, less that with it on the lowest found in one side's interior, both as an interstitial. It is negative where the dopant prefers the interface, which reaches from about 2.7 Å under the boundary to 2.8 Å over it. The boundary is the height at which Si, below, meets Si₀.₇₅Ge₀.₂₅. The energies in sites count from that lowest site at the interface. Every cell is neutral and has one dopant, so in an interior too the dopants form a sheet. Its carriers can pass to the other side, 1 to 2 nm away, so that reference isn't a bulk crystal's at a set Fermi level. The shift is the rise that the dopant gives to the bands of Si₀.₇₅Ge₀.₂₅ against those of Si, from the electrostatic potential at each side's deep atoms, followed along its slope to the boundary. Only one of the cell's two interfaces is doped. An offset is the edge of Si₀.₇₅Ge₀.₂₅ less that of Si. Br was also tried in place of Ge or Si, with DFT only where the potential put that near the lowest. Sites that replace different atoms are compared at the chemical potentials that the crystals Si and Si₃Ge set.", "warnings": ["The alloy is one ordered arrangement. In r²SCAN two such alloys on Si departed from a steady trend with Ge by about 0.1 eV in the conduction offset and 0.06 eV in donors' energies, so smaller values needn't have a random alloy's sign.", "Some of these results are doubtful; see the notes after them."], "dopant_density_in_1e14_per_cm2": 1.69, "segregation_energy_eV": {"from the interior of Si": {"r2SCAN": -0.18, "HSE06": -0.14}, "from the interior of Si₀.₇₅Ge₀.₂₅": {"r2SCAN": 0.02, "HSE06": 0.03}}, "band_offset_shift_eV": {"r2SCAN": null, "HSE06": null}, "lowest_site_at_the_interface": {"relaxed_in": "r2SCAN", "place": "the interface", "sort": "as an interstitial", "height_over_the_boundary_A": -2.1, "neighbours": "3 Si at 2.30 to 2.75 Å", "largest_move_of_another_atom_A": 0.9}, "partition_energy_eV": {"inside Si₀.₇₅Ge₀.₂₅ less inside Si": {"r2SCAN": -0.2, "HSE06": -0.17}}, "band_offsets_eV": {"r2SCAN": {"clean": {"valence": 0.17, "conduction": -0.06}}, "HSE06": {"clean": {"valence": 0.2, "conduction": -0.05}}}, "at_a_lower_density_in_r2SCAN": {"dopant_density_in_1e14_per_cm2": 0.84, "segregation_energy_eV": {"from the interior of Si": -0.04, "from the interior of Si₀.₇₅Ge₀.₂₅": 0.03}, "band_offset_shift_eV": null, "neighbours_at_the_interface": "2 Si at 2.31 Å"}, "sites": [{"relaxed_in": "r2SCAN", "place": "the interior of Si", "sort": "as an interstitial", "height_over_the_boundary_A": -13.6, "neighbours": "2 Si at 2.30 Å", "largest_move_of_another_atom_A": 0.8, "counts_as_the_interface": false, "energy_eV": {"r2SCAN": 0.18, "HSE06": 0.14}}, {"relaxed_in": "r2SCAN", "place": "the interface", "sort": "as an interstitial", "height_over_the_boundary_A": -2.1, "neighbours": "3 Si at 2.30 to 2.75 Å", "largest_move_of_another_atom_A": 0.9, "counts_as_the_interface": true, "energy_eV": {"r2SCAN": 0.0, "HSE06": 0.0}, "band_offset_shift_eV": {"r2SCAN": null, "HSE06": null}}, {"relaxed_in": "r2SCAN", "place": "the interface", "sort": "as an interstitial", "height_over_the_boundary_A": -2.0, "neighbours": "10 Si at 2.51 to 2.90 Å", "counts_as_the_interface": true, "energy_eV": {"r2SCAN": 2.21}, "band_offset_shift_eV": {"r2SCAN": null}}, {"relaxed_in": "r2SCAN", "place": "the interface", "sort": "as an interstitial", "height_over_the_boundary_A": -1.4, "neighbours": "2 Si at 2.30 Å", "largest_move_of_another_atom_A": 0.8, "counts_as_the_interface": true, "energy_eV": {"r2SCAN": 0.17}, "band_offset_shift_eV": {"r2SCAN": null}}, {"relaxed_in": "r2SCAN", "place": "the interface", "sort": "as an interstitial", "height_over_the_boundary_A": 0.1, "neighbours": "2 Si at 2.30 Å", "largest_move_of_another_atom_A": 0.8, "counts_as_the_interface": true, "energy_eV": {"r2SCAN": 0.17}, "band_offset_shift_eV": {"r2SCAN": null}}, {"relaxed_in": "r2SCAN", "place": "the interior of Si₀.₇₅Ge₀.₂₅", "sort": "as an interstitial", "height_over_the_boundary_A": 14.5, "neighbours": "2 Si at 2.32 Å and 1 Ge at 2.76 Å", "largest_move_of_another_atom_A": 0.9, "counts_as_the_interface": false, "energy_eV": {"r2SCAN": -0.02, "HSE06": -0.03}}], "change_in_an_electrons_potential_energy": {"about": "In r²SCAN, with the dopant on that lowest site: the median over the other atoms in slices of 4 Å, against the deep atoms of Si.", "height_over_the_boundary_A": [-26, -22, -18, -14, -10, -6, -2, 2, 6, 10, 15, 18, 21, 26], "eV": [0.01, 0.01, 0.01, 0.0, -0.01, -0.06, -0.2, -0.17, -0.06, -0.02, -0.01, -0.01, 0.0, 0.0]}, "why_null": ["For r²SCAN's shift, HSE06's shift, the lower density's shift and a shift in sites: the doped cell has a partly filled band or bent bands, so that the shift depends on where it's read."], "structures": {"about": "Cartesian positions in Å, both relaxed in r²SCAN. The doped one has the lowest site at the interface, and began as a form that had been found in another region. Atoms count from 1.", "cell": [[7.6995, 0.0, 0.0], [0.0, 7.6995, 0.0], [0.0, 0.0, 54.8742]], "boundary_z": 27.24, "clean": ["Si 3.846 1.933 0.700", "Si -0.004 5.783 0.701", "Si 3.846 5.768 0.700", "Si -0.004 1.918 0.701", "Si 0.004 0.001 2.069", "Si 3.854 3.850 2.068", "Si 3.840 0.001 2.056", "Si -0.010 3.850 2.056", "Si 1.925 0.001 3.429", "Si 5.775 3.850 3.429", "Si 5.769 0.001 3.417", "Si 1.920 3.850 3.417", "Si 1.923 1.928 4.784", "Si 5.772 5.778 4.784", "Si 1.923 5.772 4.784", "Si 5.773 1.923 4.784", "Si 3.848 1.926 6.145", "Si -0.002 5.776 6.145", "Si 3.848 5.774 6.145", "Si -0.002 1.924 6.145", "Si -0.001 0.000 7.507", "Si 3.849 3.850 7.507", "Si 3.847 0.000 7.505", "Si -0.003 3.850 7.505", "Si 1.924 0.000 8.868", "Si 5.773 3.850 8.868", "Si 5.773 0.000 8.866", "Si 1.923 3.850 8.866", "Si 1.923 1.925 10.228", "Si 5.774 5.775 10.228", "Si 1.924 5.774 10.228", "Si 5.773 1.925 10.228", "Si 3.849 1.925 11.589", "Si -0.001 5.775 11.589", "Si 3.849 5.774 11.589", "Si -0.001 1.925 11.589", "Si -0.001 0.000 12.950", "Si 3.849 3.850 12.950", "Si 3.849 0.000 12.950", "Si -0.001 3.850 12.950", "Si 1.924 0.000 14.311", "Si 5.774 3.850 14.311", "Si 5.774 0.000 14.311", "Si 1.924 3.850 14.311", "Si 1.925 1.925 15.672", "Si 5.774 5.775 15.672", "Si 1.924 5.775 15.672", "Si 5.774 1.925 15.671", "Si 3.850 1.925 17.033", "Si 0.000 5.774 17.033", "Si 3.849 5.775 17.033", "Si 0.000 1.926 17.032", "Si 0.000 0.000 18.393", "Si 3.849 3.850 18.392", "Si 3.850 0.000 18.395", "Si 0.001 3.850 18.394", "Si 1.924 0.001 19.754", "Si 5.774 3.850 19.753", "Si 5.776 0.000 19.755", "Si 1.926 3.850 19.755", "Si 1.926 1.924 21.116", "Si 5.776 5.774 21.115", "Si 1.926 5.776 21.115", "Si 5.775 1.927 21.115", "Si 3.851 1.923 22.476", "Si 0.001 5.772 22.476", "Si 3.851 5.778 22.476", "Si 0.001 1.928 22.476", "Si -0.001 0.001 23.831", "Si 3.849 3.851 23.831", "Si 3.854 0.001 23.844", "Si 0.005 3.851 23.844", "Si 1.919 0.001 25.192", "Si 5.769 3.850 25.192", "Si 5.784 0.001 25.205", "Si 1.934 3.850 25.205", "Si 1.928 1.918 26.560", "Si 5.777 5.768 26.560", "Si 1.928 5.782 26.560", "Si 5.777 1.933 26.560", "Si 3.853 1.898 27.918", "Si 0.003 5.748 27.918", "Si 3.853 5.802 27.918", "Si 0.003 1.952 27.918", "Ge -0.027 0.001 29.292", "Ge 3.822 3.850 29.292", "Si 3.879 0.001 29.307", "Si 0.029 3.850 29.307", "Ge 1.944 0.000 30.704", "Ge 5.794 3.849 30.704", "Si 5.760 0.000 30.717", "Si 1.910 3.850 30.717", "Si 1.927 1.941 32.093", "Si 5.776 5.791 32.093", "Si 1.927 5.758 32.093", "Si 5.776 1.908 32.093", "Si 3.851 1.904 33.449", "Si 0.002 5.754 33.448", "Si 3.851 5.795 33.448", "Si 0.002 1.945 33.448", "Ge -0.022 0.000 34.829", "Ge 3.828 3.850 34.829", "Si 3.871 0.000 34.832", "Si 0.022 3.849 34.832", "Ge 1.947 -0.001 36.241", "Ge 5.796 3.849 36.241", "Si 5.756 -0.001 36.242", "Si 1.907 3.849 36.242", "Si 1.925 1.943 37.624", "Si 5.775 5.793 37.624", "Si 1.925 5.755 37.624", "Si 5.775 1.905 37.624", "Si 3.850 1.905 38.979", "Si 0.000 5.754 38.980", "Si 3.850 5.794 38.980", "Si 0.000 1.944 38.980", "Ge -0.022 0.000 40.361", "Ge 3.828 3.849 40.361", "Si 3.869 0.000 40.362", "Si 0.018 3.849 40.363", "Ge 1.946 0.000 41.774", "Ge 5.795 3.850 41.773", "Si 5.754 -0.001 41.772", "Si 1.904 3.850 41.772", "Si 1.923 1.944 43.155", "Si 5.773 5.794 43.155", "Si 1.923 5.755 43.155", "Si 5.773 1.905 43.155", "Si 3.848 1.905 44.511", "Si -0.002 5.756 44.510", "Si 3.848 5.793 44.510", "Si -0.002 1.943 44.511", "Ge -0.023 -0.001 45.893", "Ge 3.827 3.850 45.893", "Si 3.866 -0.001 45.892", "Si 0.017 3.850 45.892", "Ge 1.945 0.000 47.306", "Ge 5.795 3.850 47.306", "Si 5.752 0.000 47.302", "Si 1.901 3.849 47.302", "Si 1.922 1.945 48.687", "Si 5.772 5.795 48.686", "Si 1.922 5.754 48.686", "Si 5.772 1.904 48.686", "Si 3.847 1.909 50.042", "Si -0.003 5.758 50.042", "Si 3.847 5.791 50.042", "Si -0.003 1.941 50.041", "Ge -0.020 0.000 51.430", "Ge 3.830 3.850 51.430", "Si 3.864 0.000 51.417", "Si 0.014 3.850 51.418", "Ge 1.952 0.001 52.843", "Ge 5.801 3.850 52.842", "Si 5.745 0.000 52.828", "Si 1.895 3.850 52.828", "Si 1.921 1.952 54.216", "Si 5.771 5.802 54.217", "Si 1.921 5.748 54.217", "Si 5.771 1.899 54.217"], "doped": ["Si 3.840 1.947 0.688", "Si -0.010 5.797 0.688", "Si 3.840 5.782 0.688", "Si -0.010 1.932 0.688", "Si 0.000 0.017 2.050", "Si 3.850 3.867 2.050", "Si 3.835 0.017 2.037", "Si -0.015 3.867 2.037", "Si 1.921 0.024 3.404", "Si 5.771 3.875 3.405", "Si 5.765 0.024 3.392", "Si 1.915 3.875 3.391", "Si 1.920 1.955 4.751", "Si 5.770 5.804 4.754", "Si 1.921 5.798 4.753", "Si 5.770 1.949 4.753", "Si 3.845 1.961 6.106", "Si -0.003 5.810 6.108", "Si 3.846 5.808 6.108", "Si -0.003 1.959 6.106", "Si 0.001 0.038 7.462", "Si 3.849 3.886 7.464", "Si 3.847 0.038 7.460", "Si -0.001 3.886 7.462", "Si 1.925 0.047 8.818", "Si 5.775 3.894 8.817", "Si 5.774 0.048 8.812", "Si 1.924 3.894 8.818", "Si 1.927 1.972 10.176", "Si 5.778 5.825 10.164", "Si 1.927 5.823 10.171", "Si 5.778 1.971 10.172", "Si 3.855 1.980 11.529", "Si 0.000 5.833 11.521", "Si 3.857 5.833 11.520", "Si 0.002 1.979 11.530", "Si 0.004 0.054 12.884", "Si 3.861 3.913 12.875", "Si 3.859 0.054 12.883", "Si 0.002 3.913 12.876", "Si 1.933 0.060 14.234", "Si 5.781 3.920 14.239", "Si 5.782 0.062 14.245", "Si 1.933 3.928 14.219", "Si 1.936 2.005 15.558", "Si 5.784 5.840 15.608", "Si 1.936 5.838 15.597", "Si 5.784 1.997 15.591", "Si 3.843 2.013 16.925", "Si 0.017 5.846 16.961", "Si 3.856 5.847 16.964", "Si 0.029 2.014 16.921", "Si 0.036 0.103 18.276", "Si 3.853 3.911 18.316", "Si 3.840 0.103 18.283", "Si 0.025 3.911 18.312", "Si 1.935 0.093 19.673", "Si 5.791 3.906 19.653", "Si 5.792 0.157 19.578", "Si 1.938 3.917 19.696", "Si 1.942 1.993 21.077", "Si 5.797 5.923 20.851", "Si 1.937 5.865 21.027", "Si 5.798 1.995 21.062", "Si 3.875 1.990 22.443", "Si -0.072 5.923 22.278", "Si 3.955 5.931 22.257", "Si 0.017 1.997 22.457", "Si -0.005 0.008 23.802", "Si 3.981 4.059 23.620", "Si 3.878 -0.002 23.797", "Si -0.113 4.050 23.652", "Si 1.929 -0.434 25.139", "Si 5.768 3.888 25.163", "Si 5.786 -0.016 25.193", "Si 1.936 4.639 24.703", "Si 1.909 1.138 27.096", "Si 5.782 5.756 26.580", "Si 1.937 5.554 26.775", "Si 5.766 1.918 26.540", "Si 3.943 1.783 28.057", "Si -0.043 5.673 28.007", "Si 3.909 5.723 28.010", "Si -0.100 1.854 28.040", "Ge -0.090 -0.098 29.423", "Ge 3.843 3.762 29.380", "Si 3.934 -0.107 29.443", "Si 0.000 3.767 29.392", "Ge 1.941 -0.063 30.772", "Ge 5.793 3.765 30.824", "Si 5.755 -0.121 30.903", "Si 1.905 3.781 30.781", "Si 1.922 1.877 32.168", "Si 5.773 5.680 32.246", "Si 1.921 5.689 32.162", "Si 5.773 1.829 32.211", "Si 3.836 1.842 33.538", "Si 0.016 5.678 33.550", "Si 3.827 5.721 33.547", "Si 0.007 1.881 33.539", "Ge -0.019 -0.065 34.912", "Ge 3.808 3.781 34.922", "Si 3.857 -0.064 34.913", "Si 0.028 3.780 34.926", "Ge 1.941 -0.054 36.327", "Ge 5.789 3.795 36.314", "Si 5.750 -0.055 36.311", "Si 1.900 3.788 36.340", "Si 1.918 1.886 37.709", "Si 5.768 5.742 37.691", "Si 1.919 5.704 37.702", "Si 5.768 1.852 37.690", "Si 3.847 1.858 39.048", "Si -0.010 5.711 39.045", "Si 3.845 5.749 39.046", "Si -0.012 1.897 39.048", "Ge -0.032 -0.044 40.423", "Ge 3.822 3.807 40.421", "Si 3.864 -0.044 40.424", "Si 0.009 3.807 40.421", "Ge 1.938 -0.034 41.826", "Ge 5.788 3.816 41.829", "Si 5.746 -0.036 41.830", "Si 1.897 3.815 41.823", "Si 1.915 1.913 43.200", "Si 5.765 5.761 43.205", "Si 1.915 5.723 43.200", "Si 5.765 1.874 43.203", "Si 3.839 1.882 44.551", "Si -0.009 5.731 44.551", "Si 3.839 5.768 44.552", "Si -0.009 1.919 44.551", "Ge -0.030 -0.023 45.927", "Ge 3.818 3.827 45.928", "Si 3.858 -0.022 45.926", "Si 0.009 3.827 45.926", "Ge 1.937 -0.014 47.333", "Ge 5.787 3.836 47.332", "Si 5.743 -0.014 47.329", "Si 1.894 3.835 47.330", "Si 1.914 1.934 48.707", "Si 5.763 5.783 48.706", "Si 1.914 5.742 48.707", "Si 5.764 1.892 48.706", "Si 3.839 1.904 50.056", "Si -0.011 5.754 50.056", "Si 3.839 5.786 50.056", "Si -0.011 1.936 50.056", "Ge -0.028 -0.003 51.438", "Ge 3.822 3.847 51.438", "Si 3.856 -0.002 51.425", "Si 0.006 3.848 51.425", "Ge 1.944 0.006 52.844", "Ge 5.794 3.856 52.844", "Si 5.737 0.005 52.828", "Si 1.888 3.855 52.828", "Si 1.914 1.959 54.211", "Si 5.764 5.809 54.211", "Si 1.914 5.756 54.210", "Si 5.764 1.906 54.211", "Br 2.039 2.311 25.120"]}, "notes_on_the_results": {"warnings": ["A form of the main sites' sort that r²SCAN puts up to 0.7 eV lower was set aside, in which an atom beside Br bonds to one beside its copy in the next cell. Where such forms were tried in a wider cell of bulk-like Si, they didn't survive.", "The cell is so narrow that on a main site, in r²SCAN, Br presses one of its neighbours to 2.66 Å from one of its copy's, against 3.85 Å in the clean cell. So the results may be far from a lone dopant's."]}, "run_times": ["r²SCAN relaxation in our DFT code, 51 runs (160 to 321 atoms): 84 to 1,631 s each on 16 vCPUs (AMD EPYC, Intel Xeon).", "search of the dopant's sites with the learned potential PET-MAD (160 atoms): 685 s on 16 vCPUs (AMD EPYC).", "r²SCAN single point in our DFT code, 19 runs (2 to 161 atoms): 4 to 393 s each on 16 vCPUs (AMD EPYC).", "run in our DFT code that needed a larger machine (160 atoms): 154 s on 16 vCPUs (AMD EPYC).", "HSE06 single point in our DFT code (160 atoms): 221 s on 60 vCPUs (Intel Xeon).", "HSE06 single point in our DFT code, 3 runs (161 atoms): 106 to 153 s each on 32 vCPUs (AMD EPYC).", "HSE06 single point in our DFT code, 4 runs (160 to 161 atoms): 95 to 133 s each on 16 vCPUs (AMD EPYC).", "r²SCAN single point in our DFT code (320 atoms): 322 s on 60 vCPUs (Intel Xeon).", "r²SCAN single point in our DFT code, 5 runs (321 atoms): 299 to 349 s each on 32 vCPUs (AMD EPYC).", "r²SCAN band edges of a bulk crystal in our DFT code, 4 runs (2 to 8 atoms): 4 to 18 s each on 16 vCPUs (AMD EPYC).", "HSE06 band edges of a bulk crystal in our DFT code, 2 runs (2 to 8 atoms): 6 to 17 s each on 16 vCPUs (AMD EPYC)."]}